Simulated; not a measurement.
{"formula": "Sr2ZrO4", "space_group": "Pbam", "property": "point defect", "of": {"defect": "N on O's site", "site": ["O", "4g", 0.2146, 0.0458, 0]}, "method": {"name": "HSE06 supercell at one k-point, with the atoms held where r²SCAN left them after a search in PBEsol, and corrected for its size", "program": "VASP 6.6.1, with our DFT code for the band gap and the permittivities, and pydefect 0.10.1 for the correction"}, "notes": ["Only the nearest neighbours are listed, so longer bonds may be left out.", "The remaining notes are on the crystal's structure and ground state.", "The gap in r²SCAN is typically 20 to 30% too narrow, by our tests."], "caution": "Some of these results are doubtful; see the notes after them.", "values": {"host_band_gap_eV": 5.11, "stable_charges": [3, 2, 0, -1], "transition_levels": [{"charges": "+3/+2", "above_valence_band_eV": 0.96, "below_conduction_band_eV": 4.15}, {"charges": "+2/0", "above_valence_band_eV": 1.66, "below_conduction_band_eV": 3.46}, {"charges": "0/-1", "above_valence_band_eV": 2.0, "below_conduction_band_eV": 3.11}]}, "structure": {"cell": {"a": 6.052, "b": 10.252, "c": 3.381}, "sites": [["Sr", "4g", 0.0669, 0.3204, 0], ["Zr", "2b", 0, 0, 0.5], ["O", "4g", 0.2146, 0.0458, 0], ["O", "4h", 0.1322, 0.8139, 0.5]], "relaxed_in": "r²SCAN", "starting_structure": "a calculated one from the Open Quantum Materials Database"}, "ground_state": {"method": "r²SCAN", "program": "our DFT code", "energy_above_hull_meV_per_atom": 30, "magnetic_order": "none"}, "notes_on_the_results": {"notes": ["Charges from +3 to −1 were calculated, in a supercell of 84 atoms whose images lie 11.8 Å apart. There, at one mean-value k-point, away from Γ, VASP relaxed 19 defect structures with PBEsol, and then, with r²SCAN, the best at each charge that the defect held. A relaxation stops, often at its first step in the second functional, once it is predicted to gain under 4 meV more in the first or 8 meV in the second, and that gain is counted. One that runs out of steps may have up to 50 meV left. The size correction (after Kumagai and Oba) uses a static permittivity of 12 to 50 by axis. Of two sites it is on the one that is lowest at a charge of −1, by 0.74 eV in PBEsol. Its other charges were started only there, and on another site its levels may differ.", "VASP then ran HSE06 on five of the defect's structures and on the perfect cell, with the atoms held. Those are the states that were stable in r²SCAN or might become so, and the hybrid hasn't tested any other charge. The valence-band top is the perfect cell's highest level, moved by r²SCAN's step from its k-point to the true top, and the gap of 5.1 eV is HSE06's by our DFT code.", "As the Fermi level rises through the gap, the defect's charge goes from +3 to +2, then 0, then −1. (+3/+2) lies 0.96 eV above the valence-band top and 4.15 eV below the conduction-band bottom. (+2/0) lies 1.66 eV above the valence-band top and 3.46 eV below the conduction-band bottom. It takes more than one electron at once (negative U), and there the charge +1 lies 0.22 eV higher. (0/−1) lies 2.00 eV above the valence-band top and 3.11 eV below the conduction-band bottom.", "Counting from the valence-band top, the study from r²SCAN's energies, in the same gap, has (+3/+2) at 0.99 eV; (+2/0) at 1.49 eV; (0/−1) at 2.01 eV.", "At a charge of −1, it has 2 Zr at 2.07 Å and 2 Sr at 2.53 to 2.65 Å, where O had 2 Zr at 2.18 Å and 2 Sr at 2.54 to 2.66 Å. At a charge of 0, with one unpaired electron and 76% of the atoms' spin on one N, it has 2 Zr at 2.26 Å and 2 Sr at 2.59 to 2.64 Å, where O had 2 Zr at 2.18 Å and 2 Sr at 2.54 to 2.66 Å. At a charge of +2, with one unpaired electron and 65% of the atoms' spin on one N, it has 1 O at 1.41 Å and 2 Zr at 2.17 Å, where O had 2 Zr at 2.18 Å and 2 Sr at 2.54 to 2.66 Å (of which 2 Sr are now 3.13 to 3.77 Å away), and lies 1.1 Å off the site. At a charge of +3, it has 1 O at 1.29 Å and 2 Zr at 2.21 Å, where O had 2 Zr at 2.18 Å and 2 Sr at 2.54 to 2.66 Å (of which 2 Sr are now 3.42 to 4.26 Å away), and lies 1.6 Å off the site.", "At a charge of +3, HSE06 leaves a force of 1.4 eV/Å, net of any in the perfect cell, on an atom, so that state might gain up to some tenths of an eV by relaxing.", "HSE06 often makes so wide a gap too narrow, by a few tenths of an eV or, in the widest, by over 2 eV, so levels may lie further from one edge or both than is given, and one just inside the true gap may be missed.", "The remaining notes are on the crystal's structure and ground state.", "Another structure of this formula, one built by analogy in space group P4_2/ncm, lies 15 meV per atom below the crystal."], "on_the_method": {"known_error": "Only two deep acceptors' levels were checked, which were 0.06 and 0.13 eV deeper than measured."}}, "run_times": {"this_property": ["Our DFT code, r²SCAN single point (14 atoms, 48 k-points): 11 s on 4 vCPUs (AMD EPYC).", "Our DFT code, HSE06 single point with band energies (14 atoms, 30 k-points, bands at 3 k-points): 43 s on 16 vCPUs (AMD EPYC).", "Our DFT code, r²SCAN single point with band energies (14 atoms, 135 k-points, bands at 4 k-points): 17 s on 4 vCPUs (AMD EPYC).", "Our DFT code, r²SCAN DFPT Γ-point phonons, permittivity and Born charges with their ground state (14 atoms, 48 k-points, further k-points of its own for the field's response): 21 s on 16 vCPUs (AMD EPYC).", "pydefect, finite-size charge corrections, 25 runs: 2 to 4 s each on 4 vCPUs, summing to 74 s.", "Its runs, timed or not, include those on the perfect crystal, and the semilocal search for the defect's structures."]}}